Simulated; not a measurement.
{"formula": "Cu2CdGeS4", "space_group": "I-42m", "property": "lattice thermal conductivity", "of": {"temperature_K": 600}, "method": {"name": "the phonons' Boltzmann equation with three-phonon, four-phonon and isotope scattering, and wave-like tunnelling between branches, on forces from r²SCAN", "program": "The DFT code, phono3py 4.13 and FourPhonon 1.3, with our own scripts for the force constants", "known_error": "In our tests near 300 K, some in PBEsol, crystals that were too anharmonic for this method or had imaginary modes came out at 0.3 to 4 times the measured value."}, "notes": ["The crystal is taken as perfectly ordered, and any mixing of its elements on one kind of site, as in a solid solution, would usually lower the conductivity, and greatly if their masses differ widely.", "Wavevectors q are in the reciprocal axes of the conventional cell.", "The remaining notes are on the crystal's structure and ground state.", "r²SCAN puts Cu's and Ag's filled d levels too high, so such a compound's gap is typically 0.6 to 1.1 eV too narrow, and can close."], "caution": "Some of these results are doubtful; see the notes after them.", "values": {"conductivity_W_per_m_K": null}, "structure": {"cell": {"a": 5.495, "c": 10.474}, "sites": [["Cu", "4d", 0, 0.5, 0.25], ["Cd", "2a", 0, 0, 0], ["Ge", "2b", 0, 0, 0.5], ["S", "8i", 0.2267, 0.2267, 0.3663]], "relaxed_in": "r²SCAN", "starting_structure": "a calculated one from the Alexandria database"}, "ground_state": {"method": "r²SCAN", "program": "dft", "energy_above_hull_meV_per_atom": 0, "magnetic_order": "none"}, "notes_on_the_results": {"notes": ["The conductivity isn't settled, since in displacements as large as thermal motion's at 600 K the cubic forces are 30.1% of the harmonic ones, and we trust force constants of the lattice at rest only up to 30%. Its phonons' widths are on average 6.1% of their frequencies. The fitted force constants give no imaginary phonon.", "The solution itself came to 2.17 W/(m K), as a mean over directions. That and the figures below may be far off, and count as no values. In our tests, crystals that were too anharmonic mostly came out at 0.4 to 0.9 times their measured conductivities, but CuI at 4 times. The force constants were fitted to the forces in 140 randomly displaced supercells, with Born charges found by perturbation theory with r²SCAN.", "By direction, the solution came to 2.37 W/(m K) in the plane of a and b, and 1.78 along c.", "The heat capacity is 2.04 MJ/(m³ K). In displacements as large as classical thermal motion's, the cubic forces are 30% of the harmonic ones. The strongest bonds set that figure, which says little of a loosely held atom. Over all the modes, most of which carry little heat, the phonons' widths are on average 6.1% of their frequencies. Four-phonon collisions make 30% of the scattering of those that carry the heat.", "Half of the heat is carried by phonons below 36 cm⁻¹, and nine tenths below 66, in a spectrum that reaches 394 and whose widest gap runs from 167 to 242. Half is carried by free paths of over 43 nm, in modes that hold 0.37% of the heat capacity. Half is carried by phonons that are faster than 2.3 km/s, and half by those that live longer than 17 ps. These medians follow whichever modes still carry the heat, so more scattering can raise them.", "By frequency, 19% of the heat is carried below 20 cm⁻¹, and from there, in steps of 10 cm⁻¹, the shares are 22, 15, 22, 10, 3, 2 and 2%, with 4% above 90. By branch, counted from the lowest at each wavevector, the first 6 carry 33, 34, 23, 1, 2 and 2%, and the other 18 together 5%.", "These are the 8 modes with the largest shares of the heat on this mesh of 1,210 wavevectors, each with its number of equivalent wavevectors, its frequency, speed and lifetime, and their joint share: branch 2 at q = (1/11, 0, 0), ×4, 16 cm⁻¹, 2.8 km/s, 110 ps, 6.6%; branch 3 at q = (1/11, 0, 0), ×4, 26 cm⁻¹, 4.7 km/s, 38 ps, 6.3%; branch 3 at q = (1/11, 0, 1/5), ×8, 41 cm⁻¹, 4.5 km/s, 16 ps, 4.5%; branch 1 at q = (1/11, 0, 1/5), ×8, 16 cm⁻¹, 1.9 km/s, 79 ps, 3.9%; branch 3 at q = (1/11, 1/11, 0), ×4, 40 cm⁻¹, 4.9 km/s, 23 ps, 3.6%; branch 1 at q = (1/11, 0, 0), ×4, 16 cm⁻¹, 2.9 km/s, 60 ps, 3.6%; branch 3 at q = (0, 0, 1/5), ×2, 28 cm⁻¹, 4.3 km/s, 39 ps, 3.3%; branch 2 at q = (1/11, 0, 1/5), ×8, 25 cm⁻¹, 2.8 km/s, 23 ps, 2.7%. The modes nearest Γ also stand for the longer waves that the mesh misses, so their shares, and those of the lowest frequencies, depend on the mesh. The four-phonon rates are sampled at random, so the lifetime and share of a mode that is scattered mostly that way can be far off.", "It would be 46% higher without four-phonon scattering, 1% higher with one isotope of each element, and the same by relaxation times, which treat every collision as resisting the flow. Tunnelling between modes gives 9% of it, or 0.19 W/(m K), which is left out of the shares of the heat above. Our own correction for the longest sound waves, which phono3py's mesh samples poorly, gives 16% of the conductivity. In grains of 100 nm, whose walls scatter every phonon, it is 1.41 W/(m K), or 65% as much. Of the heat in those grains, tunnelling aside, half is carried below 41 cm⁻¹ and nine tenths below 78, and the lowest three branches carry 84%. With the bulk crystal's tunnelling, the conductivity within such a grain is 1.54 W/(m K) along a, 1.54 along b and 1.15 along c. Tunnelling isn't calculated again for the mean values without four-phonon scattering, with one isotope of each element and in grains, but is held at 0.19 W/(m K).", "By the fitted force constants, the lowest optical mode at Γ is 61 cm⁻¹, moving the atoms mostly perpendicular to c, with 44% of its kinetic energy on Cd, 40% on Cu and 16% on S; and the lowest mode of the waves that double the cell, at q = (1/2, 0, 1/2), is 53 cm⁻¹, moving the atoms mostly along c, with 71% of its kinetic energy on Cd, 16% on S and 12% on Cu.", "At 600 K its phonons are strongly damped. Heat then also shifts their frequencies, which is left out, and can change the value by a third or more.", "A separate calculation of its harmonic spectrum, by frozen waves, found no imaginary mode at its own wavevectors."]}, "run_times": {"this_property": ["Drawing of randomly displaced supercells: 2 s on 4 vCPUs (AMD EPYC).", "r²SCAN single point, 68 runs: from 10 s (40 atoms, 9 k-points) to 26 s (40 atoms, 24 k-points) on 16 vCPUs (AMD EPYC), summing to 17 min.", "r²SCAN single point, 76 runs: from 17 s (24 atoms, 12 k-points) to 38 s (32 atoms, 12 k-points) on 4 vCPUs (AMD EPYC), summing to 33 min.", "r²SCAN DFPT permittivity and Born charges with their ground state (8 atoms, 245 k-points, further k-points of its own for the field's response): 39 s on 16 vCPUs (AMD EPYC).", "phono3py and FourPhonon, phonon Boltzmann transport with three-phonon scattering and randomly sampled four-phonon processes, after a fit of force constants to given forces (8 atoms, 1,210 three-phonon q-points): 2.6 min on 16 vCPUs (Intel Xeon).", "Together these used 7.5 vCPU-hours."]}}